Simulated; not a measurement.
{"formula": "Ti3VFe2", "space_group": "P4/mmm", "property": "relaxed structure and formation energy", "method": {"name": "r²SCAN", "program": "dft", "known_error": "On magnetic metals in our tests, it missed measured formation enthalpies by 0.08 eV per atom and volumes by 2% on average. Its competing phases and elements may have used any of our builds. Put on one zero, their energies agreed within 0.13 meV per atom in nine of ten, but about one magnetic run in fifty ended in another state."}, "notes": ["A learned potential took the relaxation's first steps, and DFT finished it. No distortion of lower symmetry was looked for, except any that an order of spins or orbitals brings, so the crystal may be unstable against one.", "The hull is built from a list of measured and predicted phases of these elements, in the same method. Most of those were relaxed by a learned potential and then loosely by DFT, which in a few left the potential's cell as it was.", "In our tests the cohesive energies of 22 transition metals missed by 0.4 eV per atom on average, and a compound carries its elements' errors in proportion.", "The states at the Fermi level are averaged over about 0.1 eV.", "A label such as Ti1 counts that element's sites, in the structure's order.", "The formation energy is relative to ω-Ti (lower in r²SCAN than its usual form), bcc V and ferromagnetic bcc Fe.", "Our list of phases has no other structure of this formula, so none was compared.", "r²SCAN puts the magnetic metals Cr, Fe and Co too low in energy beside many of their compounds, so one that has been made can seem unstable, most of all where that element is among its competing phases. In our tests, the formation energies of CoSb, Co₂P, Zr₂Co, HfCo₂, FeGe, FeSi and Cr₃Si lay about 0.1 to 0.2 eV per atom above measured ones, but those of Pt's alloys with Cr or Fe (CrPt₃, FePt, FePt₃ and Fe₃Pt) lay about as far below.", "r²SCAN can give a metal moments that are too large, or that the real one lacks, and can choose the wrong order."], "structure": {"cell": {"a": 3.035, "c": 9.161}, "sites": [["Ti", "1a", 0, 0, 0], ["Ti", "2g", 0, 0, 0.3165], ["V", "1d", 0.5, 0.5, 0.5], ["Fe", "2h", 0.5, 0.5, 0.1615]], "relaxed_in": "r²SCAN", "before_relaxation": {"source": "a calculated one from the Alexandria database", "space_group": "P4/mmm", "cell": {"a": 2.964, "c": 9.307}, "sites": [["Ti", "1a", 0, 0, 0], ["Ti", "2g", 0, 0, 0.317], ["V", "1d", 0.5, 0.5, 0.5], ["Fe", "2h", 0.5, 0.5, 0.1583]]}}, "values": {"formation_energy_eV_per_atom": -0.147, "energy_above_hull_meV_per_atom": 9, "cohesive_energy_eV_per_atom": 4.82, "band_gap_eV": 0.0, "states_at_fermi_level_per_eV_per_atom": 0.44, "unenhanced_sommerfeld_coefficient_mJ_per_K2_per_mol_of_atoms": 1.04, "density_g_per_cm3": 6.03, "volume_Å3_per_atom": 14.06, "magnetic_order": "ferrimagnetic", "kind_of_order_is_decided_in_this_method": null, "net_moment_μB_per_formula_unit": 0.34, "dimensions_of_bonding": 3, "is_polar": false, "nearest_neighbours_Å": {"Ti–Fe": 2.57, "Ti–V": 2.73}, "neighbours": {"Ti1": "8 Fe at 2.61 Å and 6 Ti (2 at 2.90 and 4 at 3.04 Å)", "Ti2": "4 Fe at 2.57 Å, 4 V at 2.73 Å and 6 Ti (1 at 2.90, 4 at 3.04 and 1 at 3.36 Å)", "V": "8 Ti at 2.73 Å, 4 V at 3.04 Å and 2 Fe at 3.10 Å", "Fe": "8 Ti (4 at 2.57 and 4 at 2.61 Å), 5 Fe (1 at 2.96 and 4 at 3.04 Å) and 1 V at 3.10 Å"}, "lowest_mixture_of_other_formulas": [{"formula": "TiFe", "space_group": "Pm-3m", "share_of_atoms": 0.667, "formation_energy_eV_per_atom": -0.228, "structure_is_from": "the Materials Project"}, {"formula": "TiV2", "space_group": "I4/mmm", "share_of_atoms": 0.25, "formation_energy_eV_per_atom": -0.016, "structure_is_from": "Alexandria"}, {"formula": "Ti", "share_of_atoms": 0.083}], "energy_above_that_mixture_meV_per_atom": 9}, "notes_on_the_results": {"notes": ["The search for the ground state also went on from the structure and moments of another calculation of this crystal, which had ended lower than its usual starts, and whose times aren't counted here.", "An antiferromagnet with a longer period may be lower."]}, "run_times": {"relaxation_and_ground_state": ["The learned potential PET-OMat, first guess at the structure, which DFT may not use (6 atoms): 10 s on 4 vCPUs (AMD EPYC).", "r²SCAN single point, 18 runs: from 8 s (6 atoms, 588 k-points, light settings) to 47 s (12 atoms, 392 k-points, spin-polarised, light settings) on 4 vCPUs (AMD EPYC), summing to 6.5 min.", "r²SCAN single point, 4 runs (12 atoms, spin-polarised): from 13 s (300 k-points, light settings) to 18 s (576 k-points) on 16 vCPUs (AMD EPYC), summing to 65 s.", "r²SCAN relaxation, 6 runs (spin-polarised): from 11 s (6 atoms, 486 k-points, 6 steps) to 21 s (12 atoms, 256 k-points, 6 steps) on 16 vCPUs (AMD EPYC), summing to 95 s.", "r²SCAN single point, 11 runs (spin-polarised): from 23 s (6 atoms, 486 k-points, light settings) to 51 s (6 atoms, 648 k-points, light settings) on 4 vCPUs, summing to 7.0 min.", "r²SCAN single point, 11 runs (spin-polarised): from 13 s (6 atoms, 486 k-points, light settings) to 2.8 min (12 atoms, 512 k-points) on 4 vCPUs (Intel Xeon), summing to 12 min.", "r²SCAN relaxation, 3 runs (spin-polarised): from 35 s (6 atoms, 432 k-points, 5 steps) to 1.9 min (12 atoms, 512 k-points, 4 steps) on 4 vCPUs (Intel Xeon), summing to 3.4 min.", "r²SCAN relaxation (12 atoms, 216 k-points, spin-polarised, 9 steps): 29 min on 4 vCPUs (Intel Xeon).", "r²SCAN single point with band energies (12 atoms, 512 k-points, bands at 144 k-points, spin-polarised): 79 s on 4 vCPUs (Intel Xeon).", "Together these used 4.7 vCPU-hours."]}}